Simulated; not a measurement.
{"step": "cyclo[CH2CH2CH2CH2CH2CH2]* → cyclo[CH2CH2CH2CH2CH2CH]* + H*", "face": "C49-TiSi₂(021)", "about": "Part of a network of reactions for the thermal atomic layer deposition of TiSi2 on itself. The slab was cut from the crystal at rev-vdW-DF2's lattice (a = 3.537, b = 13.585, c = 3.572 Å), and is 8.6 Å thick, with its lowest 56% of atoms held and Si outermost. In rev-vdW-DF2 it had the lowest surface energy, by only 0.1%, of 34 endings of 9 low-index faces that aren't polar, each in its smallest cell, at chemical potentials midway between those of the film's equilibria with its two neighbouring solids. In rev-vdW-DF2's tests of this slab with Cl, CO and an adatom, a finer k-mesh than the energies' moved an energy of adsorption by up to 0.010 eV (0.7%), a wider cell (where the site was the same) by 0.01 eV (0.8%), and more held layers by 0.04 eV (3.3%), where the percentages are of those energies' mean size. By rev-vdW-DF2's static energies this ending would take up more Si even at the film's Si-poor limit, so a lone fragment here binds to a face that would probably be partly covered. The solid TiSi2 of a cycle's reactions is the usual form, against which this one's static energy is -0.015 eV an atom in rev-vdW-DF2. The film is taken to be this form of the crystal, though it may grow in another, or be amorphous.", "method": "Plane-wave PAW DFT in our DFT code. rev-vdW-DF2 made the structures and vibrations, from starts that learned potentials proposed, and r²SCAN+rVV10, optB88-vdW and RPBE are single points on those structures. optB88-vdW is close kin to rev-vdW-DF2, so their agreement shows little, and RPBE has no dispersion, so it binds large fragments too weakly. A star marks what is adsorbed. Each fragment is alone in its cell on a clean face, where a film that grows is crowded and rough. Energies are electronic, with no zero-point energy unless they say so. The slab is Ti30Si60, with its lowest 50 atoms held, in a cell of 1.36 nm² by 27.5 Å, with a dipole correction. Its k-mesh is 2×2 shifted for structures and 3×3 for energies, which are extrapolated from a Gaussian smearing of 0.2 eV. Each energy had a search for lower electronic states. rev-vdW-DF2's also tested for a magnet, and the other methods have spin only where it found one. Wavenumbers are with the slab held still, so by the reduced mass the stretch of a bond to one of its atoms is too low, by up to about half where that atom is much the lighter. Reactants and products are each at their lowest found, and apart, from runs that aren't among those timed here. Free molecules and solids were relaxed in rev-vdW-DF2 too, in cells and meshes of their own, and each method has one cutoff for them and the slab. Atoms count as bonded within 1.22 times the sum of their covalent radii plus 0.1 Å, and hollows of different stacking aren't told apart.", "search": "The learned potential PET-MAD began 18 scans and 40 guesses with the bonds half made, and refined the lowest, which it also tried at 24 other places. Another learned potential climbed from 32 copies of the lowest tops. DFT tried 4 of the lowest paths, and a lower one may exist. Moves between sites and conformers are taken to be faster than the step. One calculator jumped between all these structures, which is the likely cause of any warning on its trajectory's energy.", "known_errors": ["Against 15 barriers of small molecules on Ru, Rh, Ir and NiAl, derived from measurements (three are those of functionals that match molecular beams, one of them RPBE), the mean absolute error was 0.41 eV (46% of the mean size) in rev-vdW-DF2, 0.50 (55%) in r²SCAN+rVV10, 0.35 (39%) in optB88-vdW and 0.16 (18%) in RPBE. On average rev-vdW-DF2 put the 7 from the gas 0.56 eV (77%) too low, the 5 splittings on the surface 0.29 eV (31%) too low and the 3 recombinations 0.28 eV (22%) too high. In rev-vdW-DF2, 29 differences between them of over 0.2 eV (0.87 on average) were 58% off, and 86% had the right sign. So rev-vdW-DF2 missed our pass mark (0.2 eV and 25%, with differences under 50% off and 85% right in sign). RPBE met it. Trends between faces are barely tested. No measured case had a halogen, a precursor or a large ligand, or was on Mo or a silicide.", "A random 162 steps were searched again on PET-MAD alone, about three times as hard and from another seed. In rev-vdW-DF2 its top was over 0.1 eV lower (about 14% of a typical barrier) in 24, and that much higher in 11. Only 10 of the lower ones were converged saddles that lead to the products, and those were at most 0.5 eV lower.", "As a test of the program alone, VASP made r²SCAN+rVV10 single points on the same structures for 1099 steps of smaller fragments without spin. Its barriers differed from our DFT code's by a mean 0.004 eV (0.6% of their mean size), and by at most 0.03."], "outcome": "The top is a saddle that was converged on DFT's forces, with a negative curvature along its mode. DFT relaxations from its two sides gave the structures before and after it. Those could stop at 0.05 eV/Å, so either may be a shelf and no true minimum.", "top_above_the_reactants_eV": {"rev-vdW-DF2": 1.4, "r²SCAN+rVV10": 1.38, "optB88-vdW": 1.49, "RPBE": 1.78, "range": "0.40 eV, 26% of their mean size (0.11 eV without RPBE)"}, "top_above_the_free_molecule_eV": {"rev-vdW-DF2": 1.0, "r²SCAN+rVV10": 0.99, "optB88-vdW": 0.98, "RPBE": 2.02, "range": "1.04 eV, 83% of their mean size (0.02 eV without RPBE)", "signs": "agree"}, "reaction_energy_eV": {"rev-vdW-DF2": -0.44, "r²SCAN+rVV10": -0.6, "optB88-vdW": -0.35, "RPBE": 0.15, "range": "0.75 eV, 195% of their mean size (0.25 eV without RPBE)", "signs": "differ, but only by RPBE's"}, "rates": {"about": "By transition-state theory, at kT/h over the highest in free energy of the top and the two sides, with no tunnelling, diffusion or count of equivalent paths. Where two fragments meet, a constant is per site, and is to be multiplied by both coverages. The adsorbate's atoms vibrate harmonically on a rigid slab, with imaginary modes and those under 50 cm⁻¹ raised to that, which understates the entropy of what is loosely bound.", "°C": [200, 300, 400], "forward": {"rev-vdW-DF2_zero_point_change_to_the_top_eV": -0.18, "rev-vdW-DF2_prefactor_over_the_top_at_300_°C_per_s": "1.9e+12", "log10_rate_constant_per_s": {"rev-vdW-DF2": [-0.9, 1.5, 3.2], "r²SCAN+rVV10": [-0.6, 1.7, 3.3], "optB88-vdW": [-1.7, 0.8, 2.5], "RPBE": [-4.9, -1.8, 0.3], "range": [4.3, 3.5, 3.0], "range_without_RPBE": [1.1, 0.9, 0.8]}}, "backward": {"rev-vdW-DF2_zero_point_change_to_the_top_eV": -0.05, "rev-vdW-DF2_prefactor_over_the_top_at_300_°C_per_s": "7.1e+13", "log10_rate_constant_per_s": {"rev-vdW-DF2": [-5.4, -1.9, 0.5], "r²SCAN+rVV10": [-6.9, -3.2, -0.6], "optB88-vdW": [-5.3, -1.9, 0.5], "RPBE": [-3.1, -0.1, 2.0], "range": [3.8, 3.1, 2.6], "range_without_RPBE": [1.6, 1.3, 1.1]}}, "from_the_gas": {"about": "Of an ideal gas that is trapped at every collision, and then either leaves or takes this step, on 15 sites a nm².", "collisions_per_site_and_s_at_10_Pa": [8800.0, 8000.0, 7400.0], "log10_chance_per_collision": {"rev-vdW-DF2": [-12.2, -10.5, -9.2], "r²SCAN+rVV10": [-12.1, -10.4, -9.1], "optB88-vdW": [-12.0, -10.3, -9.0], "RPBE": [-23.1, -19.5, -16.8], "range": [11.1, 9.2, 7.8], "range_without_RPBE": [0.2, 0.2, 0.2]}}}, "in_rev-vdW-DF2": {"apart": {"cyclo[CH2CH2CH2CH2CH2CH2]*": "no bond to the slab", "cyclo[CH2CH2CH2CH2CH2CH]*": "C to 1 Si; H to 1 Ti", "H*": "H to 1 Si"}, "along_the_path": {"before": {"eV_against_the_top_on_the_structures_mesh": -1.4, "parting_C16–H18_Å": 1.11, "bonded": "no bond to the slab"}, "top": {"eV_against_the_top_on_the_structures_mesh": 0.0, "parting_C16–H18_Å": 1.75, "bonded": "H to 1 Si"}, "after": {"eV_against_the_top_on_the_structures_mesh": -1.17, "parting_C16–H18_Å": 2.56, "bonded": "C to 1 Si; H to 1 Si and 1 Ti"}}, "at_the_top": {"bonds_to_the_slab_Å": {"H18–Si(s)": [1.58]}, "own_bonds_Å": {"C1–C4": 1.53, "C4–C7": 1.53, "C7–C10": 1.53, "C10–C13": 1.53, "C1–C16": 1.5, "C13–C16": 1.5}, "bader_charge_e": -0.42, "bader_charges_e": {"C1": 0.03, "C4": 0.04, "C7": 0.05, "C10": 0.04, "C13": 0.04, "C16": -0.11}, "work_function_eV": {"clean": 4.95, "with_it": 4.23}, "largest_move_of_a_slab_atom_Å": 0.21, "wavenumbers_cm-1": "1026i 49 53 57 84 118 125 255 270 361 428 451 591 659 749 787 811 835 857 883 885 1003 1019 1024 1056 1074 1093 1126 1198 1235 1254 1287 1303 1316 1321 1340 1344 1393 1400 1427 1434 1443 1771 2846 2858 2884 2907 2918 2923 2933 2967 2968 2975 2994", "structure_Å": "C1 0.00 0.00 2.67; H2 0.81 -0.40 2.02; H3 0.02 -0.63 3.58; C4 0.25 1.46 3.04; H5 0.42 2.04 2.12; H6 1.19 1.54 3.62; C7 -0.92 2.07 3.80; H8 -0.72 3.14 4.01; H9 -1.04 1.57 4.78; C10 -2.22 1.94 3.00; H11 -2.12 2.51 2.06; H12 -3.07 2.38 3.54; C13 -2.51 0.48 2.66; H14 -2.75 -0.07 3.59; H15 -3.42 0.39 2.03; C16 -1.35 -0.23 2.03; H17 -1.53 -1.28 1.77; H18 -0.89 0.79 0.69; Si(s) -1.62 -0.04 -0.44"}}, "notes": ["In RPBE the reactant lies above the free molecule at this structure, so that method's rates here mean little.", "No barrier was sought between the gas and its adsorbed state."], "run_times": ["a search for a fragment's poses with the learned potential PET-MAD (108 atoms): 711 s on 16 vCPUs (AMD EPYC).", "a search for a step's saddles with the learned potential PET-MAD (108 atoms): 2,359 s on 16 vCPUs (AMD EPYC).", "rev-vdW-DF2 search for a saddle and its ends in our DFT code, with the learned potential PET-MAD choosing the steps, 2 runs (108 atoms): 1,747 to 4,062 s each on 16 vCPUs (Intel Xeon).", "rev-vdW-DF2 relaxation of a slab in our DFT code (90 atoms): 52 s on 16 vCPUs (Intel Xeon).", "rev-vdW-DF2 single point on a slab in our DFT code, with a search for lower electronic states, 3 runs (90 to 108 atoms): 22 to 364 s each on 16 vCPUs (AMD EPYC).", "r²SCAN+rVV10 single point on a slab in our DFT code, with a search for lower electronic states, 2 runs (90 to 108 atoms): 124 to 222 s each on 16 vCPUs (AMD EPYC).", "optB88-vdW single point on a slab in our DFT code, with a search for lower electronic states, 2 runs (90 to 108 atoms): 55 to 68 s each on 16 vCPUs (AMD EPYC, Intel Xeon).", "RPBE single point on a slab in our DFT code, with a search for lower electronic states, 2 runs (90 to 108 atoms): 38 to 69 s each on 16 vCPUs (AMD EPYC, Intel Xeon).", "searches for saddles and their ends with a learned potential, and not DFT (108 atoms): 28 s on one shared H100.", "rev-vdW-DF2 force constants of an adsorbate by finite differences in our DFT code, 3 runs (108 atoms): 687 to 2,083 s each on 16 vCPUs (AMD EPYC, Intel Xeon)."]}